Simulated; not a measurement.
{"formula": "BaPF", "space_group": "Cmcm", "property": "electric field gradients and quadrupole couplings", "method": {"name": "r²SCAN", "program": "dft", "known_error": "In our tests on 74 crystals, 83 quadrupole couplings of various elements lay typically 10% from the measured ones, and within 25% four times in five, though small ones can be far off."}, "notes": ["The gradients are for atoms at rest. Vzz is the tensor's principal value of largest size. A coupling is the size of eQVzz/h, for the isotope's tabulated quadrupole moment Q (Stone, IAEA, INDC(NDS)-0833, 2021)."], "caution": "Some of these results are doubtful; see the notes after them.", "structure": {"cell": {"a": 4.421, "b": 14.928, "c": 4.079}, "sites": [["Ba", "4c", 0, 0.146, 0.25], ["P", "4c", 0, 0.465, 0.25], ["F", "4c", 0, 0.744, 0.25]], "relaxed_in": "r²SCAN", "starting_structure": "a calculated one from the Alexandria database"}, "values": {"sites": {"Ba": {"Vzz_1e21_V_per_m2": 1.79, "asymmetry": 0.6, "Vzz_axis": "along c", "isotope": "137Ba", "quadrupole_coupling_size_MHz": 10.2, "highest_NQR_line_MHz": 5.4}, "P": {"Vzz_1e21_V_per_m2": 10.5, "asymmetry": 0.21}, "F": {"Vzz_1e21_V_per_m2": 0.89, "asymmetry": 0.2}}}, "ground_state": {"method": "r²SCAN", "program": "dft", "energy_above_hull_meV_per_atom": 25, "magnetic_order": "none"}, "notes_on_the_results": {"notes": ["At Ba, a coarser mesh of k-points changes the gradient by 7%.", "At P and F, a coarser mesh of k-points may change the gradient by up to a quarter, or by 0.04 × 10²¹ V/m² where it is small."]}, "run_times": {"this_property": ["r²SCAN single point with electric field gradients, 2 runs (6 atoms): 8 s (1,536 k-points) and 10 s (2,940 k-points) on 16 vCPUs (AMD EPYC)."]}}